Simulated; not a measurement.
{"formula": "BaCuF4", "space_group": "Cmc2_1", "property": "Bader charges", "method": {"name": "r²SCAN, with Bader's analysis of the density", "program": "our DFT code", "known_error": "In our tests on over 100 crystals, our DFT code's and VASP's mean charges of an element differed by 0.01 e in the median, and by about 0.3 e at most, in perchlorates, where our DFT code's match a calculation with all the electrons."}, "notes": ["Sites are numbered by element in the order of the structure's list, and are given only where an element's atoms differ by 0.05 e or more.", "A Bader charge is not an oxidation state: in a salt it's usually smaller, and in an alloy it also counts how the atoms share the space.", "Our own script averages the atoms' charges, and gives any maximum of the density on a bond between two like atoms of a non-metal or metalloid to those atoms.", "The remaining notes are on the crystal's structure and ground state.", "r²SCAN can choose the wrong magnetic order, or give one to a crystal that really has none."], "caution": "The crystal's structure or ground state is in some doubt; see the notes after the results.", "structure": {"cell": {"a": 4.537, "b": 13.866, "c": 5.481}, "sites": [["Ba", "4a", 0, 0.1339, 0], ["Cu", "4a", 0, 0.4059, 0.023], ["F", "4a", 0, 0.0715, 0.5188], ["F", "4a", 0, 0.3008, 0.2398], ["F", "4a", 0, 0.3243, 0.7488], ["F", "4a", 0, 0.4813, 0.3206]], "relaxed_in": "r²SCAN", "starting_structure": "a measured one from the Crystallography Open Database"}, "values": {"mean_charges_e": {"Ba": 1.75, "Cu": 1.38, "F": -0.78}, "charges_of_unlike_sites_e": {"F1": -0.84, "F2": -0.77, "F3": -0.77, "F4": -0.75}, "mean_basin_volumes_Å3": {"Ba": 23.0, "Cu": 8.8, "F": 13.6}}, "ground_state": {"method": "r²SCAN", "program": "our DFT code", "energy_above_hull_meV_per_atom": 0, "magnetic_order": "antiferromagnetic"}, "notes_on_the_results": {"notes": ["The remaining notes are on the crystal's structure and ground state.", "Learned potentials relaxed some other structures of this formula and put them higher, and DFT didn't calculate them, so one may still be lower.", "Without a U, the gap in r²SCAN of a compound with moments on an open d shell can be several times too narrow."]}, "run_times": {"this_property": ["Our DFT code, r²SCAN single point with Bader charges (24 atoms, 120 k-points, spin-polarised): 22 s on 16 vCPUs (AMD EPYC)."]}}